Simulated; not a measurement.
{"formula": "La3CuSn3", "space_group": "C2/m", "property": "relaxed structure and formation energy", "method": {"name": "r²SCAN", "program": "dft", "known_error": "On alloys and other crystals with few anions or none in our tests, it missed measured formation enthalpies by 0.05 eV per atom and volumes by 1.5% on average. Its competing phases and elements may have used any of our builds. Put on one zero, their energies agreed within 0.13 meV per atom in nine of ten, but about one magnetic run in fifty ended in another state."}, "notes": ["DFT took every step of the relaxation. No distortion of lower symmetry was looked for, except any that an order of spins or orbitals brings, so the crystal may be unstable against one.", "The values with spin–orbit coupling rest on a further run, with no atom moved. All the others leave it out.", "The hull is built from a list of measured and predicted phases of these elements, in the same method. Most of those were relaxed by a learned potential and then loosely by DFT, which in a few left the potential's cell as it was.", "In our tests the cohesive energies of 22 transition metals missed by 0.4 eV per atom on average, and a compound carries its elements' errors in proportion.", "The states at the Fermi level are averaged over about 0.1 eV.", "A label such as La1 counts that element's sites, in the structure's order.", "The formation energy is relative to double hcp La, fcc Cu and grey Sn.", "r²SCAN puts grey tin, the reference for Sn, about 0.1 eV per atom too far below white tin, the metal (against the real difference in Mehl et al., arXiv:2010.07168). So a metal's formation energy can be about 0.1 eV too high for each Sn atom, as our fit to measured intermetallics also finds, with a wide scatter. That changes its energy above the hull only where elemental Sn is a competing phase."], "caution": "Some of these results are doubtful; see the notes after them.", "structure": {"cell": {"a": 11.809, "b": 4.678, "c": 15.536, "beta": 110.11}, "sites": [["La", "4i", 0.0341, 0, 0.3876], ["La", "4i", 0.0955, 0, 0.9198], ["La", "4i", 0.2461, 0, 0.2317], ["Cu", "4i", 0.2652, 0, 0.604], ["Sn", "4i", 0.3489, 0, 0.4552], ["Sn", "4i", 0.3725, 0, 0.9228], ["Sn", "4i", 0.4609, 0, 0.7603]], "relaxed_in": "r²SCAN", "before_relaxation": {"source": "a calculated one from the Alexandria database", "space_group": "C2/m", "cell": {"a": 11.783, "b": 4.697, "c": 15.539, "beta": 110.06}, "sites": [["La", "4i", 0.0331, 0, 0.3864], ["La", "4i", 0.0958, 0, 0.9197], ["La", "4i", 0.2452, 0, 0.2312], ["Cu", "4i", 0.2641, 0, 0.6052], ["Sn", "4i", 0.3511, 0, 0.4557], ["Sn", "4i", 0.3739, 0, 0.9236], ["Sn", "4i", 0.4632, 0, 0.7611]]}}, "values": {"formation_energy_eV_per_atom": -0.779, "energy_above_hull_meV_per_atom": 33, "cohesive_energy_eV_per_atom": 4.42, "band_gap_eV": 0.0, "states_at_fermi_level_per_eV_per_atom": 0.46, "unenhanced_sommerfeld_coefficient_mJ_per_K2_per_mol_of_atoms": 1.07, "density_g_per_cm3": 6.89, "volume_Å3_per_atom": 28.78, "magnetic_order": "none", "formation_energy_with_spin_orbit_eV_per_atom": -0.782, "band_gap_with_spin_orbit_eV": 0.0, "states_at_fermi_level_with_spin_orbit_per_eV_per_atom": 0.46, "dimensions_of_bonding": 3, "is_polar": false, "nearest_neighbours_Å": {"Cu–Sn": 2.7, "Sn–Sn": 3.05, "La–Sn": 3.26}, "neighbours": {"La1": "7 Sn at 3.29 to 3.60 Å, 4 Cu (2 at 3.30, 1 at 3.53 and 1 at 3.58 Å) and 4 La (1 at 3.84, 1 at 4.04 and 2 at 4.15 Å)", "La2": "7 Sn at 3.26 to 3.53 Å and 4 La (1 at 3.89, 1 at 3.91 and 2 at 4.19 Å)", "La3": "6 Sn (1 at 3.26, 2 at 3.30 and 3 at 3.42 Å), 2 Cu at 3.50 Å and 6 La at 3.91 to 4.19 Å", "Cu": "4 Sn (2 at 2.70, 1 at 2.72 and 1 at 2.81 Å) and 6 La at 3.30 to 3.58 Å", "Sn1": "3 Cu (2 at 2.70 and 1 at 2.81 Å), 6 La at 3.26 to 3.60 Å and 1 Sn at 3.36 Å", "Sn2": "2 Sn at 3.05 and 3.14 Å and 7 La at 3.26 to 3.53 Å", "Sn3": "1 Cu at 2.72 Å, 1 Sn at 3.05 Å and 7 La (2 at 3.29, 2 at 3.38 and 3 at 3.42 Å)"}, "shortest_distances_of_other_pairs_Å": {"Cu–Cu": 3.9}, "lowest_mixture_of_other_formulas": [{"formula": "LaSn", "space_group": "Cmcm", "share_of_atoms": 0.571, "formation_energy_eV_per_atom": -0.919, "structure_is_from": "the Materials Project"}, {"formula": "LaCuSn", "space_group": "P6_3/mmc", "share_of_atoms": 0.429, "formation_energy_eV_per_atom": -0.668, "structure_is_from": "the Materials Project"}], "energy_above_that_mixture_meV_per_atom": 33}, "notes_on_the_results": {"notes": ["Started from a learned potential's guess instead, DFT relaxes the crystal into another form, which isn't clearly lower.", "Another structure of this formula, one from Alexandria in space group C2/m too but with its atoms arranged differently, lies 7 meV per atom above the crystal.", "No lower state came from starting with parallel or opposed spins."]}, "run_times": {"relaxation_and_ground_state": ["The learned potential PET-MAD, first guess at the structure, which DFT may not use (14 atoms): 10 s on 4 vCPUs (Intel Xeon).", "r²SCAN single point, 2 runs (14 atoms, 25 k-points, spin-polarised): 55 to 82 s each on 4 vCPUs (Intel Xeon).", "r²SCAN single point, 23 runs: from 7 s (14 atoms, 120 k-points, light settings) to 2.5 min (28 atoms, 60 k-points, spin-polarised, light settings) on 16 vCPUs, summing to 13 min.", "r²SCAN relaxation, 4 runs (14 atoms): from 18 s (120 k-points, 5 steps) to 5.0 min (120 k-points, spin-polarised, 9 steps) on 16 vCPUs, summing to 8.0 min.", "r²SCAN single point with band energies (14 atoms, 120 k-points, bands at 178 k-points): 33 s on 16 vCPUs (AMD EPYC).", "r²SCAN single point with density of states (14 atoms, 54 k-points, 432-point k-mesh for the density of states): 20 s on 16 vCPUs (Intel Xeon).", "r²SCAN+SOC single point with density of states (14 atoms, 54 k-points, 432-point k-mesh for the density of states): 64 s on 16 vCPUs (AMD EPYC).", "Together these used 6.3 vCPU-hours."]}}